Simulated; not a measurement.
{"formula": "LaCuO3", "space_group": "Pm-3m", "property": "relaxed structure and formation energy", "method": {"name": "r²SCAN", "program": "dft", "known_error": "On oxides and halides in our tests, it missed measured formation enthalpies by 0.07 eV per atom and volumes by 1% on average. Its competing phases and elements may have used one too. Put on one zero, their energies agreed within 0.13 meV per atom in nine of ten, but about one magnetic run in fifty ended in another state."}, "notes": ["A learned potential took the relaxation's first steps, and DFT finished it. No distortion of lower symmetry was looked for, except any that an order of spins or orbitals brings, so the crystal may be unstable against one.", "The hull is built from a list of measured and predicted phases of these elements, in the same method. Most of those were relaxed by a learned potential and then loosely by DFT, which in a few left the potential's cell as it was.", "In our tests the cohesive energies of 22 transition metals missed by 0.4 eV per atom on average, and a compound carries its elements' errors in proportion.", "The formation energy is relative to double hcp La, fcc Cu and O₂ molecules.", "A real form can lie above another if it is made at high pressure or temperature. DFT can also misrank two forms, as r²SCAN puts rutile above anatase, and hcp Co above bcc.", "Its gap is called direct or indirect in the zone of the magnetic cell, which is twice as large as the crystal's primitive cell and folds its bands.", "r²SCAN can choose the wrong magnetic order, or give one to a crystal that really has none."], "caution": "Some of these results are doubtful; see the notes after them.", "structure": {"cell": {"a": 3.841}, "sites": [["La", "1a", 0, 0, 0], ["Cu", "1b", 0.5, 0.5, 0.5], ["O", "3c", 0, 0.5, 0.5]], "relaxed_in": "r²SCAN", "before_relaxation": {"source": "a measured one from the Crystallography Open Database", "space_group": "P4/mmm", "cell": {"a": 3.819, "c": 3.973}, "sites": [["La", "1a", 0, 0, 0], ["Cu", "1d", 0.5, 0.5, 0.5], ["O", "1c", 0.5, 0.5, 0], ["O", "2e", 0, 0.5, 0.5]]}}, "values": {"formation_energy_eV_per_atom": -2.248, "energy_above_hull_meV_per_atom": 18, "cohesive_energy_eV_per_atom": 5.52, "band_gap_eV": 0.14, "gap_is_direct": false, "least_direct_gap_eV": 0.98, "density_g_per_cm3": 7.34, "volume_Å3_per_atom": 11.33, "magnetic_order": "antiferromagnetic", "kind_of_order_is_decided_in_this_method": true, "net_moment_μB_per_formula_unit": 0.0, "dimensions_of_bonding": 3, "is_polar": false, "nearest_neighbours_Å": {"Cu–O": 1.92, "La–O": 2.72}, "neighbours": {"La": "12 O at 2.72 Å [LaO₁₂ cuboctahedron]", "Cu": "6 O at 1.92 Å [CuO₆ octahedron]", "O": "2 Cu at 1.92 Å (180° apart) and 4 La at 2.72 Å"}, "shortest_distances_of_other_pairs_Å": {"La–Cu": 3.33, "La–La": 3.84, "Cu–Cu": 3.84}, "lowest_mixture_of_other_formulas": [{"formula": "LaCu2O4", "space_group": "C2/c", "share_of_atoms": 0.7, "formation_energy_eV_per_atom": -1.852, "structure_is_from": "the Materials Project"}, {"formula": "La2O2(O2)", "space_group": "C2/m", "share_of_atoms": 0.3, "formation_energy_eV_per_atom": -3.141, "structure_is_by_analogy": true}], "energy_above_that_mixture_meV_per_atom": -9}, "measured": ["Measured at an unlisted temperature, in space group P4/mmm: a = 3.819 Å and c = 3.973 Å (Bringley et al., Physical Review B, 1993; COD 1551985). The relaxed volume is 2.2% smaller. The relaxed crystal is more symmetric than the measured one: its cell's shape differs by strains of up to 2.6%.", "Measured on LaCuO3 (P4/mmm): volume 11.59 Å³/atom (diffraction)."], "notes_on_the_results": {"notes": ["The crystal's relaxation began in space group P4/mmm with 5 atoms in the primitive cell, and ended within 0.03 Å of the higher symmetry of space group Pm-3m.", "Through its 12 O, La shares faces with 6 La and 8 Cu, and corners with 12 La. Through its 6 O, Cu shares faces with 8 La, and corners with 6 Cu (Cu–O–Cu 180°).", "The crystal lies 18 meV per atom above another structure of this formula, a measured one (COD 1551940) in space group R-3c. That structure has a formation energy of −2.266 eV per atom and 11.5 Å³ per atom, and is listed with 10 atoms in its primitive cell. On its own mesh of k-points, that structure's gap is 0.5 eV in r²SCAN (a full calculation may find another magnetic order, and a gap that differs by about 1 eV).", "The relaxed crystal is itself among the listed phases, one from the Materials Project, and the Materials Project or the COD lists a sample in its space group.", "Without a U, the gap in r²SCAN of a compound with moments on an open d shell can be several times too narrow."]}, "run_times": {"relaxation_and_ground_state": ["r²SCAN single point, 8 runs: from 3 s (5 atoms, 432 k-points, light settings) to 7 s (10 atoms, 216 k-points, spin-polarised, light settings) on 4 vCPUs, summing to 34 s.", "r²SCAN relaxation, 8 runs: from 7 s (5 atoms, 640 k-points, spin-polarised, 6 steps) to 49 s (5 atoms, 1,458 k-points, 6 steps) on 4 vCPUs, summing to 2.5 min.", "r²SCAN single point with band energies (10 atoms, 7×7×7 k-mesh, bands at 108 k-points, spin-polarised): 8 s on 16 vCPUs (AMD EPYC).", "r²SCAN single point with band energies, 3 runs (10 atoms, 7×7×7 k-mesh, spin-polarised): from 9 s (bands at 6 k-points) to 13 s (bands at 13 k-points) on 4 vCPUs (AMD EPYC), summing to 32 s.", "Together these used 16 vCPU-minutes."]}}